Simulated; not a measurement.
{"formula": "SrPt3In3", "space_group": "P6_3/m", "property": "Bader charges", "method": {"name": "r²SCAN, with Bader's analysis of the density", "program": "our DFT code", "known_error": "In our tests on over 100 crystals, our DFT code's and VASP's mean charges of an element differed by 0.01 e in the median, and by about 0.3 e at most, in perchlorates, where our DFT code's match a calculation with all the electrons."}, "notes": ["A Bader charge is not an oxidation state: in a salt it's usually smaller, and in an alloy it also counts how the atoms share the space.", "Our own script averages the atoms' charges, and gives any maximum of the density on a bond between two like atoms of a non-metal or metalloid to those atoms.", "Electrons between the atoms, as in an electride, count as an atom's unless the density has a maximum there.", "The values leave out spin–orbit coupling."], "values": {"mean_charges_e": {"Sr": 1.45, "Pt": -1.08, "In": 0.6}, "mean_basin_volumes_Å3": {"Sr": 17.8, "Pt": 25.7, "In": 23.8}}, "structure": {"cell": {"a": 9.314, "c": 4.431}, "sites": [["Sr", "2c", "1/3", "2/3", 0.25], ["Pt", "6h", 0.4342, 0.0434, 0.25], ["In", "6h", 0.3122, 0.2496, 0.25]], "relaxed_in": "r²SCAN", "starting_structure": "a calculated one from the Alexandria database"}, "ground_state": {"method": "r²SCAN", "program": "our DFT code", "energy_above_hull_meV_per_atom": 88, "magnetic_order": "none"}, "notes_on_the_results": {"notes": ["The remaining notes are on the crystal's structure and ground state.", "Another structure of this formula, one from OQMD in space group Pmmn, lies 75 meV per atom below the crystal."]}, "run_times": {"this_property": ["Our DFT code, r²SCAN single point with Bader charges (14 atoms, 297 k-points): 12 s on 16 vCPUs (AMD EPYC)."]}}